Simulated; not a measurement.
{"defect": "a dangling bond on N, backed by two Si", "passivant": "O in place of the N", "place": "4.6 Å into the amorphous Si₂N₂O from interface 1, Si(001) under Si₂N₂O", "stack": "Si₂N₂O on Si(001)", "series": ["one dangling bond's passivants (at H170, a dangling bond on N, backed by two Si) in a stack of Si₂N₂O on Si(001), by the passivant", "O in place of the N on the dangling bonds in a stack of Si₂N₂O on Si(001)"], "model": "The clean cell has 244 atoms and is 11.5 × 11.5 Å in the plane. It repeats 18 Å of Si and 10 Å of amorphous Si₂N₂O, with no vacuum. In the plane the Si has r²SCAN's lattice constant (a = 5.444 Å). The film is one small, fully bonded network of about 2.9 g/cm³, which stands in for the glass. The channel's atoms with one, two and three bonds to O or N number 2, 6 and 1 at interface 1, and 2, 6 and 1 at interface 2. The cell is one of 48 networks that were annealed by switching bonds under a model of springs, with eight H atoms on chosen sorts of site. The learned potential PET-MAD relaxed the lowest, and r²SCAN chose among eight for a low energy, a clean gap, a small field in the channel and a usual density. The first choice broke bonds as it aged, and this is a later one. The cell was aged until 47 anneals and pushes with PET-MAD proposed nothing that r²SCAN put 0.01 eV lower. r²SCAN then relaxed its atoms and its period. A real interface has many local structures, and this is only one.", "method": "Plane-wave PAW DFT in our DFT code, with waves that fade out about a cutoff of 510 eV and end at 561, the one k-point (¼, ¼, ¼) and 0.01 eV of Gaussian smearing. The meta-GGA r²SCAN and the screened hybrid HSE06 each relaxed all the atoms, at a fixed lattice. The learned potential PET-MAD, which knows no charge, relaxed 11 starts of the bare defect and 15 with the passivant, and proposed their forms. Rough neutral single points, and then the relaxed states' orbitals, suggested which charges could be stable with the Fermi level between about -1.6 and 2.7 eV on HSE06's scale below. No charge past ±4 was tried, nor past ±2 in a cell that differs from the clean one only by an O atom or an added H. r²SCAN relaxed the likeliest forms, and any that were built by rule, with the charge +1, 0 or −1 when bare and +1 or 0 with the passivant. HSE06 relaxed the lowest of them, and further starts. Each charge's lowest state was then solved again with a free spin and a search for lower electronic states. A charge counts only if it stays at the defect, and its periodic images are removed by this study's own solution of Komsa and Pasquarello's model for layered dielectrics. The single points are only of the charges that HSE06 holds. So small a cell can't show a shallow level. A layer's band edges are calculated apart, in the same functional on a k-mesh, and lined up by the potential at its inner atoms. They are the bulk material's, and lack a thin layer's confinement, though a monolayer's are those of the lone sheet. A crystal's have r²SCAN's shift from spin–orbit coupling, which nothing else has, and a glass's lie in the tails of its bands. No energy has vibrations or temperature.", "known_errors": "Against 10 measured activation energies of H₂'s reaction with dangling bonds and of the H's loss, with zero-point terms, HSE06 was 0.35 eV off on average (16% of their size). That missed our marks, but beat predicting no change between like cases. The others' mean misses were: HISS 0.36 eV (17%), r²SCAN 0.39 eV (18%). At the Si and Ge of a channel, its barriers counted from H₂ in the gas were on average 0.33 eV too low (21%), and its energies to free an H atom 0.48 eV too high (18%). Some of the measured barriers count from H₂ dissolved in the oxide, which could move that first error by 0.1 eV (6%) either way. Those are all in Si, SiGe, SiC or SiO₂, and no other material's, passivant's or step's energy was checked. r²SCAN's anharmonic X–H stretches were on average 2.6% from 12 measured ones, some of them on free surfaces. That failed our check, as it did no better between like cases than predicting no change. Against 10 measured levels of dangling bonds at Si and SiC under SiO₂, HSE06 was 0.58 eV off on average (28% of the gap). That failed our check, as it did no better between like cases than predicting no change. On Si its +1/0 levels were on average 0.31 eV too low (28%), and its 0/−1 levels 0.13 eV too high (12%). On SiC those of a C adatom over a second-layer C, which may not be the measured centre, were 2.01 eV too high (62%). Against 46 measured levels of main-group defects in bulk crystals, placed in the middle of such stacks' channels, HSE06 gave a value for 43, and was 0.13 eV off on average (7% of the gap). That missed our marks, but beat predicting no change between like cases. Against 24 measured levels of transition metals placed likewise, HSE06 was 0.18 eV off on average (13% of the gap). That passed our check. Against 9 measured levels in insulators, which are less surely assigned, HSE06 gave a value for 7, and was 0.54 eV off on average (8% of the insulator's calculated gap), mostly too low. That missed our marks, but beat predicting no change between like cases. Against 36 measured valence offsets at insulators, HSE06 was 0.73 eV off on average (36% of their size), mostly too low. That missed our marks, but beat predicting no change between like cases. HSE06's isotropic hyperfine couplings were a median of 22% from 9 measured ones. That missed our marks, but beat predicting no change between like cases. A 4×4 k-mesh moved r²SCAN's formation energies of seven defects by up to 0.03 eV (about 1%) in a stack on Si that is 12 Å wide, and a Si vacancy's by 0.18 eV (about 5%) in one of 11 Å. The search for forms had one round unless the method says two, and it can miss a lower one, above all in a glass. After one round, a harder search put some charge over 0.1 eV lower in r²SCAN in 18 of 70 random defects, by 0.55 eV on average (19% of those formation energies) and up to 1.3. After two, a third round did so in 8 of 50 others, by 0.47 eV on average (23% of those formation energies) and up to 1.0. A state with fewer than two unpaired electrons had our DFT code's light search for lower electronic states, and its standard one lowered none of 180 such states. In 139 defects, VASP's r²SCAN levels on the same structures differed by 0.02 eV on average (0.8% of the first layer's HSE06 gap). In 73 cases drawn at random, a wider search from another seed found a passivated form over 0.1 eV lower in r²SCAN for 21, by up to 3.44 eV (74% of its binding energy). In 69 cases, VASP's r²SCAN binding energy on the same structures differed by 0.03 eV on average (0.5%).", "notes": ["Bare: The defect may have further levels in its own layer's wider gap, since a charge whose orbital lies in the bands of Si can't be kept on it here.", "Bare: At a level outside the gap of Si, one of the two charges would in time give its carrier to those bands. It stays at the defect here, since this thin cell's gap is wider or its own atoms hold it.", "With the passivant: None of the other charges that were tried gave HSE06 a deep level in that range. This cell can't show a shallow level.", "With the passivant: The defect may have further levels in its own layer's wider gap, since a charge whose orbital lies in the bands of Si can't be kept on it here."], "conventions": "Edges, levels and orbitals count from each functional's own valence edge of Si, where that layer comes nearest to the bare defect. A built-in field makes that edge vary with depth, which moves any energy that changes the charge. A binding energy is what it takes to remove the passivant, and a reaction energy is negative where passivation gives energy off. An energy at an edge or at mid-gap has the Fermi level there in Si, and each defect in its lowest held charge. Atoms keep their numbers in the clean stack, added ones follow those, and z runs across the layers. Each near atom is at its periodic image nearest the defect, so a bond may cross the cell's edge. An IAO charge is an atom's charge in our DFT code's intrinsic atomic orbitals.", "band_edges_eV": {"HSE06": {"Si": {"valence": 0.0, "conduction": 1.13}, "amorphous Si₂N₂O": {"valence": -1.66, "conduction": 3.35}}, "HISS": {"Si": {"valence": 0.0, "conduction": 1.41}, "amorphous Si₂N₂O": {"valence": -1.96, "conduction": 3.92}}, "TASK": {"Si": {"valence": 0.0, "conduction": 1.0}, "amorphous Si₂N₂O": {"valence": -1.54, "conduction": 3.76}}, "r²SCAN": {"Si": {"valence": 0.0, "conduction": 0.76}, "amorphous Si₂N₂O": {"valence": -1.3, "conduction": 2.77}}, "G₀W₀ from HSE06, in the bulk crystal, on HSE06's scale, with no like correction to the defect's levels": {"known_error": "G₀W₀'s edges aren't shown to be better than the hybrids'. It has no vertex terms or vibrations, its gap of Si is 1.41 eV, or 26% over the 1.12 measured at room temperature, and a start from r²SCAN made seven crystals' gaps 6 to 15% narrower.", "Si": {"valence": -0.55, "conduction": 0.86}}}, "reaction_energy_at_mid-gap_eV": {"exchanging atoms with O₂ molecules and N₂ molecules": {"HSE06": -4.09, "HISS": -4.3, "r²SCAN": -3.94}}, "effect on the gap of Si": {"bare, it has the charge −1 across the gap, as a fixed charge or an ionised acceptor; with the passivant, it is neutral across the gap": ["HSE06", "HISS", "r²SCAN"]}, "lowest_held_charges_as_the_Fermi_level_rises_through_that_gap": {"bare": {"HSE06": ["−1"], "HISS": ["−1"], "TASK": ["−1"], "r²SCAN": ["−1"]}, "passivated": {"HSE06": ["0"], "HISS": ["0"], "r²SCAN": ["0"]}}, "charge_transition_levels_eV": {"bare": {"0/−1": {"HSE06": -0.29, "HISS": -0.06, "TASK": -0.69}}, "passivated": "No deep level was found."}, "agreement_of_the_functionals": {"all_give_the_reaction_with_the_elements_one_sign": true, "all_give_one_effect_on_the_gap": true}, "bare_at_mid-gap_in_HSE06": [{"charge": "−1", "net_spin_moment_mu_B": 0, "atoms": [{"atom": "N169", "bonds_angstrom": {"Si206": 1.631, "Si183": 1.639}, "bond_angles_degrees": [153.4], "iao_charge": -1.2, "iao_charge_in_the_clean_stack": -1.03}], "largest_move_of_a_host_atom_angstrom": {"within 5 Å": 0.4, "beyond": 0.04}, "localised_orbitals": [{"eV": -0.96, "spin": "both", "filling": 1.0, "share_on_the_near_atoms": 0.46, "largest_shares": {"N169": 0.3, "N131": 0.05}}, {"eV": -0.73, "spin": "both", "filling": 1.0, "share_on_the_near_atoms": 0.57, "largest_shares": {"N169": 0.35, "N131": 0.05}}], "included_correction_for_periodic_images_eV": 0.13}], "passivated_in_HSE06": [{"charge": "0", "net_spin_moment_mu_B": 0, "atoms": [{"atom": "O245", "bonds_angstrom": {"Si206": 1.654, "Si183": 1.672}, "bond_angles_degrees": [158.2], "iao_charge": -0.89}], "new_bonds_angstrom": {"Si183–O245": 1.67, "Si206–O245": 1.65}, "largest_move_of_a_host_atom_angstrom": {"within 5 Å": 0.21, "beyond": 0.04}, "included_correction_for_periodic_images_eV": 0.0, "near_atoms_angstrom": {"O245": [0.0, 0.0, 0.0], "Si206": [-1.28, -0.94, -0.48], "Si183": [1.43, 0.85, -0.12], "N131": [2.03, 0.41, -1.66], "N121": [-2.45, 0.2, -1.14], "O230": [0.74, -2.28, 1.28], "O231": [-0.95, -1.93, -1.76], "N125": [-1.81, -1.98, 0.89], "N150": [2.46, 0.67, 1.32], "O221": [-0.39, 1.0, -2.67], "N133": [1.45, 2.54, -0.23], "Si188": [-1.7, 1.62, -1.86], "N122": [-1.19, 2.73, -0.61], "Si204": [-0.67, -2.4, 2.04], "H174": [0.7, -1.71, -2.68], "Si207": [1.1, 0.46, -3.12], "O234": [-0.78, -1.28, 3.21]}}], "charges_tried_and_not_held_with_the_passivant": {"HSE06": {"+1": "a hole lay in the stack's own filled states, wholly or in part"}, "r²SCAN": {"+1": "a hole lay in the stack's own filled states, wholly or in part"}}, "run_times": ["r²SCAN relaxation in our DFT code, 5 runs (243 to 244 atoms): 43 to 314 s each on 16 vCPUs (AMD EPYC, Intel Xeon).", "search of the defect's forms with the learned potential PET-MAD, 2 runs (243 atoms): 227 to 263 s each on 16 vCPUs (AMD EPYC, Intel Xeon).", "r²SCAN single point with a search for lower states in our DFT code, 2 runs (243 to 244 atoms): 87 to 98 s each on 16 vCPUs (AMD EPYC).", "r²SCAN rough single points on the proposed forms in our DFT code, 3 runs (243 atoms): 28 to 93 s each on 16 vCPUs (AMD EPYC 9755, Intel Xeon, Intel Xeon 6975P-C).", "HSE06 relaxation in our DFT code, 2 runs (243 to 244 atoms): 251 to 492 s each on 16 vCPUs (AMD EPYC).", "HSE06 single point with a search for lower states in our DFT code, 3 runs (243 to 244 atoms): 364 to 1,435 s each on 32 vCPUs (AMD EPYC, Intel Xeon).", "HSE06 relaxation in our DFT code, 2 runs (243 atoms): 23 to 32 s each on one H200.", "HISS single point with a search for lower states in our DFT code, 2 runs (243 atoms): 60 to 82 s each on one H200.", "HISS single point with a search for lower states in our DFT code (244 atoms): 365 s on 32 vCPUs (AMD EPYC).", "TASK single point with a search for lower states in our DFT code, 3 runs (243 to 244 atoms): 89 to 438 s each on 16 vCPUs (AMD EPYC).", "r²SCAN relaxation in our DFT code, 2 runs (243 atoms): 14 to 22 s each on one H100.", "r²SCAN single point with a search for lower states in our DFT code (243 atoms): 15 s on one H100.", "HSE06 relaxation in our DFT code, 2 runs (243 atoms): 26 to 28 s each on one H100.", "HSE06 single point with a search for lower states in our DFT code (243 atoms): 30 s on one H100.", "HISS single point with a search for lower states in our DFT code (243 atoms): 44 s on one H100."]}